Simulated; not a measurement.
{"formula": "Tl2BaTcI8", "space_group": "P-1", "property": "Bader charges", "method": {"name": "r²SCAN+rVV10, with Bader's analysis of the density", "program": "our DFT code", "known_error": "In our tests on over 100 crystals, our DFT code's and VASP's mean charges of an element differed by 0.01 e in the median, and by about 0.3 e at most, in perchlorates, where our DFT code's match a calculation with all the electrons."}, "notes": ["Sites are numbered by element in the order of the structure's list, and are given only where an element's atoms differ by 0.05 e or more.", "A Bader charge is not an oxidation state: in a salt it's usually smaller, and in an alloy it also counts how the atoms share the space.", "Our own script averages the atoms' charges, and gives any maximum of the density on a bond between two like atoms of a non-metal or metalloid to those atoms.", "The values leave out spin–orbit coupling.", "The remaining notes are on the crystal's structure and ground state.", "Without a U, the gap in r²SCAN+rVV10 of a compound with moments on an open d shell can be several times too narrow.", "r²SCAN+rVV10 can choose the wrong magnetic order, or give one to a crystal that really has none."], "caution": "The crystal's structure or ground state is in some doubt; see the notes after the results.", "structure": {"cell": {"a": 6.892, "b": 8.242, "c": 9.341, "alpha": 78.41, "beta": 70.96, "gamma": 78.6}, "sites": [["Tl", "2i", 0.3871, 0.4622, 0.7771], ["Ba", "1a", 0, 0, 0], ["Tc", "1f", 0.5, 0, 0.5], ["I", "2i", 0.1524, 0.8472, 0.64], ["I", "2i", 0.1633, 0.596, 0.1131], ["I", "2i", 0.2619, 0.3027, 0.4974], ["I", "2i", 0.4697, 0.9818, 0.2135]], "relaxed_in": "r²SCAN+rVV10", "starting_structure": "a calculated one from the Alexandria database"}, "values": {"mean_charges_e": {"Tl": 0.6, "Ba": 1.53, "Tc": 1.01, "I": -0.47}, "charges_of_unlike_sites_e": {"I1": -0.41, "I2": -0.64, "I3": -0.34, "I4": -0.47}, "mean_basin_volumes_Å3": {"Tl": 32.7, "Ba": 30.5, "Tc": 16.1, "I": 46.6}}, "ground_state": {"method": "r²SCAN+rVV10", "program": "our DFT code", "energy_above_hull_meV_per_atom": 51, "magnetic_order": "antiferromagnetic"}, "notes_on_the_results": {"notes": ["The remaining notes are on the crystal's structure and ground state.", "The crystal's strongest bonds, judged by their lengths, formed layers before its relaxation, and now form a three-dimensional network."]}, "run_times": {"this_property": ["Our DFT code, r²SCAN+rVV10 single point with Bader charges (24 atoms, 48 k-points, spin-polarised): 2.9 min on 16 vCPUs (Intel Xeon)."]}}